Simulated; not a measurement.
{"formula": "Mg2Pd8Sb", "space_group": "Immm", "property": "plasma frequency and Fermi velocity", "method": {"name": "r²SCAN", "program": "The DFT code and BoltzTraP2 26.3.1", "known_error": "In our tests on 28 metals, its plasma frequencies missed the measured ones by 13% in the median and were mostly too high, most of all in the magnets Fe and FeSn, at 1.7 and 2.6 times the measured."}, "notes": ["BoltzTraP2 interpolated the bands from 484 irreducible k-points. The sums over the Fermi surface are at 300 K, without spin–orbit coupling. The plasma frequency is Drude's, unscreened. All electrons are taken to have one mean free path λ, which isn't calculated. Correlations that make electrons heavier are left out."], "values": {"plasma_frequency_eV": 4.35, "rms_fermi_velocity_1e5_m_per_s": 6.01, "resistivity_times_mean_free_path_1e-16_ohm_m2": 16.5, "lowest_plasma_frequency_eV": 3.97, "highest_plasma_frequency_eV": 4.77, "resistivity_times_mean_free_path_along_best_axis_1e-16_ohm_m2": 14.6, "resistivity_times_mean_free_path_along_worst_axis_1e-16_ohm_m2": 20.2}, "structure": {"cell": {"a": 4.488, "b": 5.846, "c": 13.639}, "sites": [["Mg", "4i", 0, 0, 0.1877], ["Pd", "4g", 0, 0.236, 0], ["Pd", "4j", 0.5, 0, 0.3229], ["Pd", "8l", 0, 0.2662, 0.3522], ["Sb", "2c", 0.5, 0.5, 0]], "relaxed_in": "r²SCAN", "starting_structure": "a calculated one from the Alexandria database"}, "ground_state": {"method": "r²SCAN", "program": "dft", "energy_above_hull_meV_per_atom": 55, "magnetic_order": "none"}, "notes_on_the_results": {"notes": ["The plasma frequency is 4.77 eV along c, 4.28 along a and 3.97 along b, with a root mean square of 4.35. On their own k-mesh, these sums have 0.33 states per eV and atom at the Fermi level.", "The resistivity times λ is 14.6 × 10⁻¹⁶ Ω m² along c, 15.6 along a and 20.2 along b, with a harmonic mean of 16.5.", "The remaining notes are on the crystal's structure and ground state.", "Another structure of this formula, one from Alexandria in space group C2/m, lies 30 meV per atom below the crystal."]}, "run_times": {"this_property": ["r²SCAN single point with band energies, 5 runs (11 atoms, 240 k-points): from 11 s (bands at 93 k-points) to 24 s (bands at 484 k-points) on 16 vCPUs, summing to 80 s.", "BoltzTraP2, band interpolation and Boltzmann transport, 3 runs (11 atoms, 6 bands): from 5 s (93 irreducible k-points) to 5 s (484 irreducible k-points) on 4 vCPUs (AMD EPYC), summing to 15 s.", "Together these used 22 vCPU-minutes."]}}